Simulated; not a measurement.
{"formula": "BaPtGa2", "space_group": "Cmcm", "property": "surface energy and work function", "of": {"face": "(0 0 1)", "termination": "Ga, with BaPt at 1.41 Å beneath it as cut"}, "method": {"name": "r²SCAN on a slab", "program": "dft", "known_error": "In our r²SCAN tests, work functions were 0.2 eV too low on average and up to 0.7 (37 faces of 16 crystals), and five elements' mean surface energies within 21% of measurement; compounds' are untested."}, "notes": ["The surface stress is rough: in our test on one face of a metal, it went from 0.8 to 1.9 N/m with the mesh and the thickness.", "The cut breaks 15.6 Ba–Ga (3.50 Å), 7.8 Ga–Ga (2.87 Å), 7.8 Pt–Ga (2.58 Å) and 3.9 Ba–Ba (3.87 Å) bonds per nm², for the two new faces together.", "The slab is bare and stoichiometric. A learned potential (PET-OMat) chose its cut and starting positions, from which r²SCAN relaxed it. A reconstruction may have been missed, and no other thickness was tried.", "The values leave out spin–orbit coupling."], "values": {"surface_energy_J_per_m2": 0.8, "work_function_eV": 3.36, "tensile_surface_stress_averaged_over_directions_N_per_m": -0.2, "outer_atoms_move_out_from_slab_middle_A": {"Ga": -0.3}}, "structure": {"cell": {"a": 4.223, "b": 12.153, "c": 7.405}, "sites": [["Ba", "4c", 0, 0.0469, 0.25], ["Pt", "4c", 0, 0.7768, 0.25], ["Ga", "8f", 0, 0.3212, 0.0595]], "relaxed_in": "r²SCAN", "starting_structure": "a calculated one from the Alexandria database", "slab": {"atoms": 16, "thickness_A": 14.8, "surface_cell": {"a": 4.22, "b": 6.43, "gamma": 70.8}}}, "ground_state": {"method": "r²SCAN", "program": "dft", "energy_above_hull_meV_per_atom": 1, "magnetic_order": "none"}, "run_times": {"this_property": ["The learned potential PET-OMat, first guess at the structure, which DFT may not use (8 atoms): 11 s on 4 vCPUs (AMD EPYC).", "The learned potential PET-OMat, screening and relaxations of candidate slabs, 3 runs (at most 112 atoms): from 45 s (1 face) to 3.0 min (13 faces) on 16 vCPUs (AMD EPYC), summing to 4.6 min.", "r²SCAN relaxation in a fixed cell, 3 runs (cell with vacuum): from 19 s (24 atoms, 45 k-points, 5 steps) to 75 s (40 atoms, 15 k-points, 6 steps) on 16 vCPUs, summing to 2.1 min.", "r²SCAN single point, 6 runs: from 22 s (8 atoms, 1,521 k-points) to 3.3 min (24 atoms, 104 k-points, cell with vacuum) on 16 vCPUs (Intel Xeon), summing to 8.0 min.", "Together these used 3.9 vCPU-hours.", "These runs were for 3 cuts of its faces together."]}}